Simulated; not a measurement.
{"formula": "Tl2NpTa3O12", "space_group": "R-3m", "property": "spin–orbit splittings at the band edges", "method": {"name": "r²SCAN with spin–orbit coupling", "program": "dft", "known_error": "In our tests on 11 semiconductors with no atom heavier than tellurium, r²SCAN's split-off energies were typically 5% under the measured ones (in Carrier and Wei, arXiv:cond-mat/0403409), while its gaps are usually too narrow, and its spin splittings have had only one test against measurement (Sakano et al., arXiv:1205.3005)."}, "notes": ["The bands, and so the gap, were made self-consistent with spin–orbit coupling, with no atom moved.", "The crystal has an inversion, which with time reversal keeps every level twofold, so no band's spins are split.", "Coordinates of k are in the reciprocal axes of the conventional cell.", "The remaining notes are on the crystal's structure and ground state.", "Where empty 5f levels set the gap, that in r²SCAN can be far narrower than a hybrid functional's, and we haven't tested it against measurement.", "With spin–orbit coupling a gap in r²SCAN is usually too narrow, so it needn't be nearer the real one than the gap without."], "values": {"r²SCAN_gap_without_the_coupling_eV": 0.9, "r²SCAN_gap_with_the_coupling_eV": 0.75, "valence_top_at": "near k = (0.07, 0.08, 1.49)", "conduction_bottom_at": "zone-boundary point k = (0, 0, 1.5)", "valence_spin_splitting_meV": 0, "valence_spin_splitting_coefficient_α_eV_Å": 0, "conduction_spin_splitting_meV": 0, "conduction_spin_splitting_coefficient_α_eV_Å": 0}, "structure": {"cell": {"a": 7.379, "c": 18.807}, "sites": [["Tl", "6c", 0, 0, 0.4054], ["Np", "3a", 0, 0, 0], ["Ta", "9d", 0.5, 0, 0.5], ["O", "18h", 0.1267, 0.8733, 0.1853], ["O", "18h", 0.1266, 0.8734, 0.937]], "relaxed_in": "r²SCAN", "starting_structure": "a calculated one from the Alexandria database"}, "ground_state": {"method": "r²SCAN", "program": "dft", "energy_above_hull_meV_per_atom": 70, "magnetic_order": "none"}, "notes_on_the_results": {"notes": ["Without the coupling, neither edge is a threefold level that lies clear of the other bands, so no split-off energy is given."]}, "run_times": {"this_property": ["r²SCAN+SOC single point with band energies (18 atoms, 4×4×4 k-mesh, with a search for the band edges over many further k-points): 5.9 min on 16 vCPUs (Intel Xeon)."]}}